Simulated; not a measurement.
{"formula": "Ba2NdMoO6", "space_group": "C2/m", "property": "magnetic ordering temperature, exchange couplings and magnons", "method": {"name": "r²SCAN+U (U = 2.7 eV on Mo) fit to collinear orders' energies, with a classical Monte Carlo", "program": "Our DFT code and UppASD 6.0.2", "known_error": "On oxides and fluorides with a U it was mostly too low, and came within a quarter of the measured ordering temperature for 7 of 9 in our first test but only 1 of 11 in a second, where it gave 0.1 to 2 times the measured one, and it was far too high for a ferromagnetic iodide."}, "notes": ["These values belong to the calculated collinear order, which may well not be the real one, and another order would have others.", "The couplings are from the energies of collinear orders, with the relaxed crystal held. 21 runs were made, in cells of up to 40 atoms. The k-meshes have 32 to 64 points.", "The model leaves out anisotropy, which can hold a collinear order against a small gain.", "The Curie–Weiss temperature is much rougher than an ordering temperature, and can have the wrong sign where couplings compete.", "A coupling's neighbours are the number of such pairs that an atom of its first site has, on average.", "With the same couplings, quantum spins S would have mean-field and Curie–Weiss temperatures (S + 1)/S times as large as these classical ones.", "With a U the couplings and magnons may still be too strong. Classical spins order too low, which can hide that in the temperature.", "The remaining notes are on the crystal's structure and ground state.", "A measured crystal that otherwise matches it is reported with a distortion to a lower symmetry, which the calculated one lacks.", "Nd is calculated as trivalent, with its 4f electrons held in the core, so their moment and levels are left out. Its PAW file is pslibrary's, regenerated with an added f projector that was set by agreement with VASP.", "The gap in r²SCAN+U may be too narrow, but a U on Mo or W can also open a gap in a crystal that is really a metal.", "r²SCAN+U can choose the wrong magnetic order, or give one to a crystal that really has none.", "A U can give moments to a compound with one d electron that really has none, as it does the metal SrVO₃, and VO₂, whose ions really pair.", "With a U, an order of the d orbitals can distort a crystal far more than it really does."], "caution": "Some of these results are doubtful; see the notes after them.", "structure": {"cell": {"a": 10.367, "b": 6.083, "c": 6.123, "beta": 125.72}, "sites": [["Ba", "4i", 0.248, 0, 0.7407], ["Nd", "2a", 0, 0, 0], ["Mo", "2d", 0, 0.5, 0.5], ["O", "4i", 0.2771, 0, 0.217], ["O", "8j", 0.0331, 0.266, 0.3028]], "relaxed_in": "r²SCAN+U (U = 2.7 eV on Mo)", "starting_structure": "a calculated one from the Materials Project"}, "values": {"neel_temperature_without_4f_moments_K": null, "mean_field_temperature_without_4f_moments_K": null, "curie_weiss_temperature_without_4f_moments_K": -52, "model_keeps_the_order": false, "magnon_bandwidth_meV": null, "mean_spins_with_what_they_induce_μB": {"Mo": 1.0}, "chief_couplings": [{"pair": "Mo–Mo", "distance_Å": 6.01, "neighbours": 2, "spins": "opposed", "J_meV": 0.09}, {"pair": "Mo–Mo", "distance_Å": 6.01, "neighbours": 2, "spins": "parallel", "J_meV": 0.08}, {"pair": "Mo–Mo", "distance_Å": 6.05, "neighbours": 2, "spins": "opposed", "J_meV": 0.08}, {"pair": "Mo–Mo", "distance_Å": 6.05, "neighbours": 2, "spins": "parallel", "J_meV": 0.07}, {"pair": "Mo–Mo", "distance_Å": 6.08, "neighbours": 2, "spins": "opposed", "J_meV": -3.99}, {"pair": "Mo–Mo", "distance_Å": 6.12, "neighbours": 2, "spins": "opposed", "J_meV": -2.73}, {"pair": "Mo–Mo", "distance_Å": 8.42, "neighbours": 2, "spins": "parallel", "J_meV": -0.15}, {"pair": "Mo–Mo", "distance_Å": 8.63, "neighbours": 2, "spins": "parallel", "J_meV": -0.17}]}, "measured": ["The measured magnetic order is antiferromagnetic, with both Nd and Mo moments ordered, at low temperature (quoted by Collins and Cussen, Journal of Solid State Chemistry, 2013). The calculation holds the 4f electrons of Nd in the core, and so leaves out their moments.", "The measured Néel temperature is 15 ± 1 K (quoted by Collins and Cussen, Journal of Solid State Chemistry, 2013). The calculation holds the 4f electrons of Nd in the core, and so leaves out their moments.", "A real order can be non-collinear, or repeat over a longer distance than any of the few arrangements that are calculated."], "ground_state": {"method": "r²SCAN+U", "program": "our DFT code", "energy_above_hull_meV_per_atom": 4, "magnetic_order_without_4f_moments": "antiferromagnetic"}, "notes_on_the_results": {"notes": ["They are fitted to E = −Σ J e·e over pairs of unit vectors, so a positive J favours parallel spins. There are 8 couplings, out to 8.6 Å, which take in those of longer bonds. The fit has no separate term for one bond within that reach, at 8.63 Å, so its coupling is either missing or taken in by others. The fit misses the energies by 0.03 meV per spin, where those energies span 14 meV per spin. The 4f spins of Nd are left out, since those electrons are held in the core. So these results are for the other spins alone. In the real crystal the 4f spins couple to those, which can change the order, its temperature and its magnons, most where the other spins' own couplings are weak.", "All of one atom's couplings add up to: Mo +12.8 meV. In such a sum each counts as positive where it favours this order. In the model, parallel spins lie 13 meV per spin above this order, with the structure held.", "Cooled in UppASD, the model ends in a spiral or canted state, 0.32 meV per spin below this order. That gain is 4.8% of the cooled state's energy. In that state the Mo–Mo pairs at 6.01 Å that are opposed in this order have a mean cosine of 0.00, and the Mo–Mo pairs at 8.42 Å that are parallel in this order have a mean cosine of −1.00.", "In a classical Monte Carlo (UppASD) the cooled state orders at 29 K, against 52 K in mean field. Since that state isn't the collinear order that was calculated, neither of its temperatures is given as a value.", "The remaining notes are on the crystal's structure and ground state.", "The crystal's relaxation began in space group Fm-3m with 10 atoms in the primitive cell, and didn't keep that symmetry."]}, "run_times": {"this_property": ["Our DFT code, r²SCAN+U single point, 21 runs (spin-polarised): from 16 s (20 atoms, 64 k-points) to 78 s (40 atoms, 32 k-points) on 16 vCPUs, summing to 16 min.", "UppASD, classical Heisenberg Monte Carlo temperature scan with the model's ground state (2 spins and 16 couplings per cell, supercells of some thousands of spins): 52 s on 16 vCPUs (AMD EPYC).", "Together these used 4.4 vCPU-hours."]}}